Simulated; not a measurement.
{"material": "amorphous As₃₂In₅Se₆₃", "nominal_atomic_percent": {"As": 32.0, "In": 5.0, "Se": 63.0}, "how_its_cells_were_made": "A learned potential (a NEP) cooled 6 melts of about 100 atoms (starting temperature 1200 K) at 0.7 K/ps, under 0.3 GPa, and another, PET-MAD, annealed them. VASP, in r²SCAN+rVV10 without spin, then relaxed each glass's atoms and volume at 0 K. The melts were cooled under a load, which was chosen to bring six trial glasses near their measured densities. So fast a quench leaves more disorder than a real glass has, and the composition may really crystallise or unmix.", "cell": "Number 4 of 6. One cell's values scatter about the glass's.", "atoms_in_the_cell": {"As": 33, "In": 5, "Se": 65}, "structure": {"method": "A learned potential's quench, last relaxed in r²SCAN+rVV10 by our DFT code.", "cubic_cell_side_angstrom": 14.463, "positions_angstrom": {"As": [[12.59, 3.71, 4.41], [14.15, 10.47, 1.75], [14.02, 12.01, 5.33], [2.19, 10.68, 12.14], [12.55, 5.6, 10.21], [3.39, 4.67, 3.5], [11.72, 10.89, 7.65], [6.95, 8.2, 12.95], [9.11, 1.7, 6.12], [10.0, 1.19, 0.48], [14.39, 12.97, 13.64], [2.18, 2.93, 2.19], [10.31, 13.12, 10.36], [6.66, 13.13, 13.23], [11.88, 4.12, 13.5], [6.57, 3.04, 5.06], [13.5, 1.61, 11.85], [7.58, 0.15, 2.57], [3.08, 11.76, 6.62], [6.74, 3.27, 8.64], [12.28, 2.81, 8.1], [2.49, 8.39, 8.11], [12.81, 8.0, 3.71], [6.03, 13.61, 5.56], [3.01, 0.87, 9.39], [9.07, 11.02, 5.37], [8.93, 8.28, 3.4], [3.15, 9.32, 0.94], [1.47, 3.39, 7.74], [5.57, 0.91, 10.98], [5.66, 9.2, 9.13], [0.99, 7.36, 13.3], [6.86, 4.73, 13.63]], "In": [[0.59, 14.18, 2.4], [5.62, 10.11, 4.1], [8.92, 9.98, 10.38], [5.87, 6.95, 2.05], [8.48, 6.07, 10.46]], "Se": [[0.37, 8.25, 2.37], [8.26, 2.33, 1.79], [9.18, 14.33, 4.6], [3.06, 1.56, 7.18], [1.42, 5.94, 11.29], [13.83, 10.03, 6.71], [12.49, 12.06, 9.59], [7.97, 6.26, 0.64], [6.9, 7.47, 4.4], [1.55, 1.49, 3.99], [11.33, 2.7, 11.63], [14.2, 1.79, 7.12], [5.43, 4.24, 6.8], [4.13, 2.22, 12.45], [10.74, 5.04, 3.36], [9.85, 11.71, 12.18], [5.26, 14.17, 0.55], [11.81, 1.43, 2.11], [7.39, 1.1, 7.77], [11.02, 6.99, 8.97], [5.28, 1.98, 0.02], [0.12, 9.42, 12.42], [3.34, 8.02, 13.39], [4.97, 13.1, 11.44], [11.85, 6.55, 1.99], [7.74, 8.04, 8.71], [14.42, 5.26, 4.25], [9.24, 7.99, 12.25], [8.62, 4.02, 12.23], [2.75, 11.48, 14.38], [1.2, 11.67, 3.34], [1.38, 0.23, 14.45], [14.11, 3.17, 13.57], [8.32, 10.67, 3.05], [5.7, 4.09, 3.08], [2.78, 10.72, 8.8], [4.73, 12.59, 3.84], [6.17, 9.99, 11.42], [3.39, 8.74, 4.55], [10.98, 0.66, 7.59], [4.61, 13.31, 7.62], [4.02, 7.53, 9.76], [11.67, 9.32, 9.58], [5.2, 1.18, 4.44], [12.25, 6.32, 12.47], [9.2, 13.47, 1.1], [12.5, 13.68, 2.39], [7.63, 0.65, 12.31], [4.21, 7.84, 6.55], [12.11, 10.26, 3.03], [6.95, 10.71, 6.37], [5.52, 9.58, 1.34], [8.84, 12.1, 8.75], [11.6, 4.42, 6.48], [0.27, 4.43, 2.04], [12.15, 13.87, 5.97], [8.81, 4.38, 8.41], [10.09, 8.71, 5.45], [3.52, 5.97, 1.48], [1.18, 13.25, 6.59], [5.97, 6.27, 11.85], [12.43, 14.21, 12.92], [1.8, 2.82, 10.07], [0.99, 12.68, 11.49], [0.09, 6.85, 9.63]]}}, "density": {"method": "The volume that VASP's r²SCAN+rVV10 gave after the learned potential's quench.", "known_error": "It was about 4% under the measured density in 32 chalcogenide glasses and films.", "g_per_cm3": 4.49}, "thermal_conductivity": {"method": "Calculated by the harmonic theory of Allen and Feldman, in r²SCAN+rVV10 without spin, by our plane-wave PAW DFT code. That relaxed the cell's atoms again at its volume, to 0.003 eV/Å, and found its force constants by perturbation theory, at 300 eV and Γ. They were interpolated to 4×4×4 wavevectors. The long-ranged forces of the Born charges are left out in this cell, where the filled and empty levels at that k-point, which may be a defect's, lie within 0.5 eV, and the levels there are smeared by 0.05 eV. A mode's diffusivity sums its couplings to the others by the heat flux, and we gave that sum's delta function a Gaussian's standard deviation of 0.36 meV, which is four spacings of the lower half of the modes. The modes have Bose–Einstein statistics, and the structure is frozen at every temperature. Anharmonicity, the long free paths of sound waves, any electrons' heat and a film's interfaces are left out.", "known_error": "It usually reads low, and it failed its check on changes. For about 35 chalcogenide glasses and films at room temperature, it gave a median of about 0.75 of the measured value, and 0.6 to 1.15 for eight in ten. Most bulk selenides read about 0.7, as did Ge₂Sb₂Te₅, the best-measured film, while one laboratory's films and two Te-rich glasses mostly read high. It followed the changes among bulk Ge–Ga–Se glasses, but among like tellurides it did worse than assuming none. Other temperatures are unchecked, and many such glasses soften or crystallise below 600 K.", "cautions": ["Some of these results are doubtful; see the notes after them."], "at_300_k_w_per_m_k": 0.14, "along_x_y_and_z_at_300_k_w_per_m_k": [0.144, 0.154, 0.123], "by_temperature_w_per_m_k": {"100 K": 0.128, "150 K": 0.135, "200 K": 0.138, "250 K": 0.14, "300 K": 0.14, "400 K": 0.141, "500 K": 0.142, "600 K": 0.142}, "notes_on_the_results": {"cautions": ["In this cell, some interpolated modes away from Γ are imaginary, and are left out."]}}, "run_times": ["r²SCAN+rVV10 relaxation, perturbation theory and Allen–Feldman sums in our DFT code (103 atoms): 1,194 s on 16 vCPUs (AMD EPYC)."]}